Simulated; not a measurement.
{"material": "amorphous Hf₅₅Al₄₅ oxide", "nominal_atomic_percent": {"Al": 16.22, "Hf": 19.82, "O": 63.96}, "how_its_cells_were_made": "The learned potential PET-MAD-S 1.6 cooled 6 melts of about 99 atoms (starting temperature 3800 to 4300 K) at 84 to 95 K/ps, with its pressure corrected to DFT's, to 45% of their starting temperature, and then to 300 K in a few ps. VASP, in r²SCAN+rVV10 without spin, then relaxed each glass's atoms and volume at 0 K. Springs kept the hot anions from pairing. So fast a quench leaves more disorder than a real glass has, and the composition may really crystallise or unmix.", "cell": "Number 4 of 6. One cell's values scatter about the glass's.", "atoms_in_the_cell": {"Al": 16, "Hf": 20, "O": 64}, "structure": {"method": "A learned potential's quench, last relaxed in r²SCAN+rVV10 by our DFT code.", "cubic_cell_side_angstrom": 10.441, "positions_angstrom": {"Al": [[5.42, 5.93, 7.55], [8.81, 5.84, 7.0], [7.47, 2.9, 7.03], [6.15, 1.8, 9.8], [1.8, 9.37, 0.69], [5.45, 0.95, 3.53], [3.51, 1.36, 1.22], [10.08, 6.46, 9.83], [7.07, 7.47, 5.19], [4.14, 8.53, 2.27], [2.63, 8.74, 8.47], [1.46, 5.84, 6.93], [0.16, 3.3, 6.63], [10.28, 7.87, 5.59], [6.75, 4.49, 4.47], [7.1, 9.48, 3.31]], "Hf": [[7.15, 4.57, 9.81], [0.11, 1.26, 9.12], [5.18, 0.31, 7.01], [4.2, 3.21, 5.55], [1.15, 2.46, 3.41], [3.11, 5.6, 3.46], [5.67, 8.81, 9.63], [9.64, 5.0, 3.98], [1.69, 0.22, 6.26], [5.17, 3.81, 1.59], [3.49, 7.76, 5.69], [7.6, 6.94, 1.55], [3.42, 3.1, 8.57], [0.56, 7.09, 2.1], [1.14, 3.71, 0.34], [10.39, 9.85, 3.63], [8.84, 9.71, 0.21], [8.24, 9.86, 6.86], [3.52, 6.28, 0.02], [8.46, 2.22, 2.11]], "O": [[1.15, 9.05, 2.29], [5.15, 4.7, 9.98], [2.61, 4.67, 9.58], [9.96, 9.8, 5.68], [1.55, 4.13, 7.25], [8.58, 7.68, 6.46], [6.45, 9.29, 7.72], [7.35, 1.17, 6.67], [2.79, 3.5, 4.15], [0.1, 3.4, 4.87], [4.35, 4.48, 7.23], [4.79, 6.99, 8.86], [5.13, 1.83, 8.23], [5.01, 7.76, 0.91], [6.54, 5.32, 1.47], [7.84, 5.77, 5.08], [4.11, 9.74, 8.68], [2.71, 5.89, 5.45], [8.58, 9.39, 2.26], [4.43, 2.32, 0.05], [10.26, 3.51, 2.13], [8.95, 3.95, 6.88], [3.44, 4.77, 1.57], [6.87, 2.87, 0.78], [2.72, 7.12, 1.87], [5.3, 9.71, 3.0], [5.51, 6.99, 6.09], [6.93, 7.6, 3.34], [1.58, 0.66, 4.25], [6.32, 3.57, 5.87], [9.98, 7.83, 3.87], [10.15, 3.21, 9.6], [9.09, 10.17, 8.64], [6.48, 0.14, 10.25], [1.53, 8.55, 5.44], [1.11, 5.53, 3.3], [2.49, 7.24, 7.52], [7.14, 5.57, 7.94], [0.51, 10.35, 0.12], [3.06, 1.94, 6.73], [9.18, 6.08, 2.35], [5.01, 1.37, 5.15], [3.62, 9.73, 6.16], [2.03, 2.24, 1.59], [2.36, 8.07, 10.05], [7.12, 9.32, 5.1], [8.56, 5.78, 10.32], [9.85, 1.24, 3.18], [3.34, 10.04, 1.28], [5.12, 4.54, 3.75], [0.82, 5.74, 0.49], [4.01, 7.52, 3.8], [0.24, 1.61, 7.07], [7.16, 0.97, 3.14], [10.27, 6.26, 8.13], [10.03, 7.94, 0.4], [7.97, 3.76, 3.46], [1.42, 9.93, 8.07], [10.41, 6.04, 5.77], [8.96, 1.28, 0.42], [4.58, 2.01, 2.5], [1.97, 2.06, 9.47], [7.3, 2.85, 8.79], [7.47, 8.18, 10.35]]}}, "density": {"method": "The volume that VASP's r²SCAN+rVV10 gave after the learned potential's quench.", "known_error": "It was 4% from the measured density (root mean square) in 45 oxide glasses and dense films.", "g_per_cm3": 7.33}, "thermal_conductivity": {"method": "Calculated by the harmonic theory of Allen and Feldman, in r²SCAN+rVV10 without spin, by our plane-wave PAW DFT code. That relaxed the cell's atoms again at its volume, to 0.003 eV/Å, and found its force constants by perturbation theory, at 500 eV and Γ. They were interpolated to 4×4×4 wavevectors, with the long-ranged forces of the Born charges. A mode's diffusivity sums its couplings to the others by the heat flux, and we gave that sum's delta function a Gaussian's standard deviation of 1.3 meV, which is four spacings of the lower half of the modes. The modes have Bose–Einstein statistics, and the structure is frozen at every temperature. Anharmonicity, the long free paths of sound waves, any electrons' heat and a film's interfaces are left out.", "known_error": "It usually reads low, and it failed its check on films. For about 55 bulk oxide glasses at room temperature, it gave a median 0.8 of the measured value, and 0.65 to 1.1 for eight in ten. About a quarter of those were measured as diffusivities, which we multiplied by our own heat capacities. For 19 oxide and nitride films the median was 0.8 too, but that range was 0.5 to 1.6, and it predicted the changes between one laboratory's films no better than assuming none. In–Zn and In–Ga–Zn oxides read 0.45 to 0.75, and no oxide of Hf or Zr could be checked. Other temperatures are nearly unchecked, and the cold values can be much lower still, as Si₃N₄'s was at 100 K.", "at_300_k_w_per_m_k": 0.911, "along_x_y_and_z_at_300_k_w_per_m_k": [0.901, 0.969, 0.863], "by_temperature_w_per_m_k": {"100 K": 0.378, "150 K": 0.567, "200 K": 0.717, "250 K": 0.829, "300 K": 0.911, "400 K": 1.02, "500 K": 1.08, "600 K": 1.11}}, "dielectric_response": {"method": "Perturbation theory in r²SCAN+rVV10 by our DFT code, on a shifted 2×2×2 mesh, with the ions' part from the harmonic modes at Γ. One soft mode can dominate that part in a cell.", "known_error": "These weren't themselves checked against measurements. In 356 oxide cells both constants were a median 2% above those of a method in VASP, whose static constant erred by about 25% against measured oxides. That one was 1.6 to 1.8 times too high for five of nine films with much La or Zr, and only 0.4 to 0.6 of the four highest measured constants, those of Nb₂O₅, SrTa₂O₆, LaLuO₃ and a bismuth borate.", "electronic_dielectric_constant": 3.85, "static_dielectric_constant": 16.5, "mean_born_charges_e": {"Al": 2.98, "Hf": 4.88, "O": -2.27}}, "run_times": ["r²SCAN+rVV10 relaxation, perturbation theory with a field and Allen–Feldman sums in our DFT code (100 atoms): 646 s on 16 vCPUs (AMD EPYC)."]}